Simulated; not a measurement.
{"formula": "CaRh2Ge2", "space_group": "P4/nmm", "property": "Bader charges", "method": {"name": "r²SCAN, with Bader's analysis of the density", "program": "our DFT code", "known_error": "In our tests on over 100 crystals, our DFT code's and VASP's mean charges of an element differed by 0.01 e in the median, and by about 0.3 e at most, in perchlorates, where our DFT code's match a calculation with all the electrons."}, "notes": ["Sites are numbered by element in the order of the structure's list, and are given only where an element's atoms differ by 0.05 e or more.", "A Bader charge is not an oxidation state: in a salt it's usually smaller, and in an alloy it also counts how the atoms share the space.", "Our own script averages the atoms' charges, and gives any maximum of the density on a bond between two like atoms of a non-metal or metalloid to those atoms.", "Electrons between the atoms, as in an electride, count as an atom's unless the density has a maximum there."], "caution": "The crystal's structure or ground state is in some doubt; see the notes after the results.", "values": {"mean_charges_e": {"Ca": 1.44, "Rh": -0.81, "Ge": 0.09}, "charges_of_unlike_sites_e": {"Rh1": -0.65, "Rh2": -0.98, "Ge1": 0.15, "Ge2": 0.04}, "mean_basin_volumes_Å3": {"Ca": 13.3, "Rh": 20.9, "Ge": 17.0}}, "structure": {"origin_choice": 2, "cell": {"a": 4.206, "c": 10.067}, "sites": [["Ca", "2c", 0.25, 0.25, 0.2504], ["Rh", "2a", 0.75, 0.25, 0], ["Rh", "2c", 0.25, 0.25, 0.6289], ["Ge", "2b", 0.75, 0.25, 0.5], ["Ge", "2c", 0.25, 0.25, 0.8733]], "relaxed_in": "r²SCAN", "starting_structure": "a calculated one from the Alexandria database"}, "ground_state": {"method": "r²SCAN", "program": "our DFT code", "energy_above_hull_meV_per_atom": 75, "magnetic_order": "none"}, "notes_on_the_results": {"notes": ["The remaining notes are on the crystal's structure and ground state.", "The crystal lies 75 meV per atom above another structure of this formula, one from the Materials Project in space group I4/mmm."]}, "run_times": {"this_property": ["Our DFT code, r²SCAN single point with Bader charges (10 atoms, 486 k-points): 34 s on 4 vCPUs (Intel Xeon)."]}}